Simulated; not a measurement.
{"formula": "KPbF3", "space_group": "P2_13", "property": "electric field gradients and quadrupole couplings", "method": {"name": "r²SCAN", "program": "dft", "known_error": "In our tests on 74 crystals, 83 quadrupole couplings of various elements lay typically 10% from the measured ones, and within 25% four times in five, though small ones can be far off."}, "notes": ["The gradients are for atoms at rest. Vzz is the tensor's principal value of largest size. A coupling is the size of eQVzz/h, for the isotope's tabulated quadrupole moment Q (Stone, IAEA, INDC(NDS)-0833, 2021).", "Spin–orbit coupling is left out, which can move the gradients at and beside Pb. In our tests it moved some heavy elements' by next to nothing, and Bi's in Bi₂Se₃ by over half.", "We haven't compared a gradient at Pb with measurement, so the known error doesn't cover it.", "The remaining notes are on the crystal's structure and ground state.", "Without spin–orbit coupling, the gap in r²SCAN of a halide of Tl or Pb is typically about 10% too narrow.", "With spin–orbit coupling a gap in r²SCAN is usually too narrow, so it needn't be nearer the real one than the gap without."], "caution": "The crystal's structure or ground state is in some doubt; see the notes after the results.", "structure": {"cell": {"a": 7.45}, "sites": [["K", "4a", 0.3743, 0.3743, 0.3743], ["Pb", "4a", 0.6542, 0.6542, 0.6542], ["F", "12b", 0.0295, 0.2753, 0.9035]], "relaxed_in": "r²SCAN", "starting_structure": "a calculated one from the Alexandria database"}, "values": {"sites": {"K": {"Vzz_1e21_V_per_m2": -0.129, "asymmetry": 0.0, "Vzz_axis": "along ⟨111⟩", "isotope": "39K", "quadrupole_coupling_size_MHz": 0.189, "highest_NQR_line_MHz": 0.094}, "Pb": {"Vzz_1e21_V_per_m2": -13.6, "asymmetry": 0.0}, "F": {"Vzz_1e21_V_per_m2": 3.87, "asymmetry": 0.32}}}, "ground_state": {"method": "r²SCAN", "program": "dft", "energy_above_hull_meV_per_atom": 42, "magnetic_order": "none"}, "notes_on_the_results": {"notes": ["Among the atoms of K, Vzz lies along 4 different directions.", "The remaining notes are on the crystal's structure and ground state.", "The crystal lies 42 meV per atom above another structure of this formula, one from our own calculations in space group R-3."]}, "run_times": {"this_property": ["r²SCAN single point with electric field gradients (20 atoms, 5×5×5 k-mesh): 13 s on 4 vCPUs (Intel Xeon)."]}}